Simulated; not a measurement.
{"formula": "NdMnO3", "space_group": "Pnma", "property": "infrared spectrum", "method": {"name": "PBEsol+U (U = 3.9 eV on Mn), from the harmonic vibrations at Γ and the Born charges", "program": "our DFT code", "known_error": "In our tests of r²SCAN on 200 measured infrared and Raman lines of 41 crystals, half of the frequencies were within 1.6% and nine in ten within 7%, soft ones worst, but no intensity was compared with a measurement; none of those tests used our PAW files with 4f in the core or was on a magnet or was in PBEsol+U."}, "notes": ["By symmetry, the optical modes are 7Ag + 5B1g + 7B2g + 5B3g, seen in Raman spectra alone; 9B1u + 7B2u + 9B3u, seen in infrared spectra alone; and 8Au, seen in neither.", "Only a few kinds of bond are examined in naming a mode's motion, so it may also stretch others.", "The lines are at their harmonic, transverse frequencies. Stability away from Γ wasn't calculated. Intensities are areas, averaged over directions and for a mole of the formula as it's written. A relative one has the largest as 100, and is null where symmetry forbids the line. Brackets give the direction of the field that is absorbed. Only the main shares of the kinetic energy are given.", "The remaining notes are on the crystal's structure and ground state.", "Nd is calculated as trivalent, with its 4f electrons held in the core, so their moment and levels are left out. Its PAW file is pslibrary's, regenerated with an added f projector that was set by agreement with VASP.", "In our tests on oxides, the gap in r²SCAN with a U missed measured ones by 0.5 eV on average, and was about as often too wide as too narrow.", "r²SCAN+U can choose the wrong magnetic order, or give one to a crystal that really has none."], "values": {"infrared_active_lines": 25, "strongest_line_cm-1": null}, "structure": {"cell": {"a": 5.852, "b": 7.594, "c": 5.436}, "sites": [["Nd", "4c", 0.071, 0.25, 0.4854], ["Mn", "4a", 0, 0, 0], ["O", "4c", 0.4769, 0.25, 0.5907], ["O", "8d", 0.1838, 0.5456, 0.7145]], "relaxed_in": "r²SCAN+U (U = 1.7 eV on Mn)", "starting_structure": "a measured one from the Crystallography Open Database"}, "ground_state": {"method": "r²SCAN+U", "program": "our DFT code", "energy_above_hull_meV_per_atom": 0, "magnetic_order_without_4f_moments": "ferromagnetic"}, "notes_on_the_results": {"notes": ["In r²SCAN+U the gap is under 0.3 eV, so the crystal was relaxed again in PBEsol+U, with a U of 3.9 eV on Mn. These results are for that crystal, and the structure that is given is the one from which it began. The new cell is 0.8% smaller, and its gap on the k-mesh is 0.20 eV. In PBEsol+U the least direct gap is only 0.22 eV, under our limit of 0.3 eV, below which the response to a field may not be converged. So the spectrum's numbers are only as calculated, and none but the number of lines counts as a value.", "The Born charges, as means over directions and each element's atoms, are 4.01 for Nd, 3.26 for Mn and −2.42 for O. A line's dipole needn't follow from the mean Born charges, since their principal values run from −3.21 to −1.83 for O.", "The highest longitudinal wave lies at 653 cm⁻¹.", "The remaining notes are on the crystal's structure and ground state.", "The gap depends on the magnetic order: on the k-points of the final runs in r²SCAN+U, an order with opposed spins at +5.6 meV per Mn has a gap about 1.1 eV wider than the given order's."]}, "run_times": {"this_property": ["Our DFT code, PBEsol+U single point, 6 runs (20 atoms, spin-polarised): from 11 s (36 k-points) to 44 s (192 k-points) on 4 vCPUs, summing to 2.4 min.", "Our DFT code, PBEsol+U search for the lowest filling of the orbitals, 2 runs (20 atoms, 18 k-points, spin-polarised, light settings): 7 s each on 4 vCPUs (Intel Xeon 6975P-C).", "Our DFT code, PBEsol+U relaxation (20 atoms, 72 k-points, spin-polarised, 7 steps): 1.9 min on 16 vCPUs (AMD EPYC).", "Our DFT code, PBEsol+U single point with band energies, 2 runs (20 atoms, 160 k-points, spin-polarised): 13 s (bands at 26 k-points) and 38 s (bands at 116 k-points) on 16 vCPUs (AMD EPYC).", "Our DFT code, PBEsol+U DFPT Γ-point phonons, permittivity and Born charges with their ground state (20 atoms, 160 k-points, 640-point k-mesh for the field's response in a reduced basis, spin-polarised): 29 min on 16 vCPUs (AMD EPYC).", "Together these used 8.7 vCPU-hours."]}}